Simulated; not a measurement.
{"formula": "La5FePb3", "space_group": "P6_3/mcm", "property": "magnetic ordering temperature, exchange couplings and magnons", "method": {"name": "r²SCAN linear response, with a classical Monte Carlo", "program": "The DFT code and UppASD 6.0.2"}, "notes": ["The spins are turned slightly, with all the electrons free to relax, and the energy is mapped on E = −Σ J e·e over pairs of unit vectors, so a positive J favours parallel spins.", "The Curie–Weiss temperature is much rougher than an ordering temperature, and can have the wrong sign where couplings compete.", "A coupling's neighbours are the number of such pairs that an atom of its first site has, on average.", "An element's sites are numbered as they come in the structure.", "The values leave out spin–orbit coupling.", "The remaining notes are on the crystal's structure and ground state.", "r²SCAN puts the magnetic metals Cr, Fe and Co too low in energy beside many of their compounds, so one that has been made can seem unstable, most of all where that element is among its competing phases.", "r²SCAN can give a metal moments that are too large, or that the real one lacks, and can choose the wrong order."], "caution": "Some of these results are doubtful; see the notes after them.", "structure": {"cell": {"a": 9.7, "c": 7.178}, "sites": [["La", "4d", "1/3", "2/3", 0], ["La", "6g", 0.2483, 0, 0.25], ["Fe", "2b", 0, 0, 0], ["Pb", "6g", 0.6087, 0, 0.25]], "relaxed_in": "r²SCAN", "starting_structure": "a calculated one from the Materials Project"}, "values": {"curie_temperature_K": 522, "mean_field_temperature_K": 696, "curie_weiss_temperature_K": 696, "model_keeps_the_order": true, "magnon_bandwidth_meV": 242, "mean_spins_by_hirshfeld_partitioning_μB": {"Fe": 2.3}, "chief_couplings": [{"pair": "Fe–Fe", "distance_Å": 3.59, "neighbours": 2, "J_meV": 48.0}, {"pair": "Fe–Fe", "distance_Å": 7.18, "neighbours": 2, "J_meV": 4.7}, {"pair": "Fe–Fe", "distance_Å": 9.7, "neighbours": 6, "J_meV": 3.5}, {"pair": "Fe–Fe", "distance_Å": 10.34, "neighbours": 12, "J_meV": 2.1}, {"pair": "Fe–Fe", "distance_Å": 10.77, "neighbours": 2, "J_meV": 3.6}, {"pair": "Fe–Fe", "distance_Å": 12.07, "neighbours": 6, "J_meV": 2.2}, {"pair": "Fe–Fe", "distance_Å": 12.07, "neighbours": 6, "J_meV": 0.6}]}, "ground_state": {"method": "r²SCAN", "program": "dft", "energy_above_hull_meV_per_atom": 142, "magnetic_order": "ferromagnetic"}, "notes_on_the_results": {"notes": ["In this calculation it is a metal. The moments on La1 (0.18 μB) and La2 (0.35 μB) count as induced, and not as spins. Induced moments are by Hirshfeld's partitioning. The spins of Fe are given the atoms' own moments, by Hirshfeld's partitioning, since the DFT code's figure for the moment that turns with each is much smaller, or of the other sign. The magnons depend on that choice, and are rough.", "All of one atom's couplings add up to: Fe +180 meV. The model fades them out between 12 and 24 Å, and each sum is of the faded ones, though the chief couplings are given whole.", "In the model this order is stable against every small turn, so no spiral, canting or other order lies lower.", "The magnons are from linear spin-wave theory without anisotropy, and the stiffness D of ħω = Dq² is 3340 meV Å², the geometric mean of three principal values that run from 3000 to 4000. That is an exchange stiffness A of 4.8 pJ/m. The stiffness is for the crystal's own net moment, which is 0.45 times the sum of the model's spins. With the two so far apart, neither stiffness is given as a value. The higher magnons would be broadened by the electrons' spin flips.", "The response is on a k-mesh of 175 points, with a smearing of 0.1 eV.", "A metal's distant couplings converge slowly. In our test on 142 metals of up to 16 atoms, by the force theorem, a k-mesh 1.5 times as fine, with the couplings faded out by 36 Å, changed the mean-field temperature by a median 1%. It changed those stiffnesses and magnon speeds that we would give as values by a median 3%, and one in ten by over 14%, and it reversed the order's stability against small turns in 9 of the metals."]}, "run_times": {"this_property": ["r²SCAN single point (18 atoms, 36 k-points, spin-polarised, light settings): 34 s on 4 vCPUs (AMD EPYC).", "r²SCAN single point with exchange couplings (18 atoms, 175 k-points, spin-polarised): 7.6 min on 16 vCPUs (Intel Xeon).", "UppASD, classical Heisenberg Monte Carlo temperature scan with the model's ground state and spin waves (2 spins and 186 couplings per cell, supercells of some thousands of spins): 2.1 min on 2 vCPUs (Intel Xeon).", "Together these used 2.1 vCPU-hours."]}}